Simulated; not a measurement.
{"formula": "KEuO2", "space_group": "P6_3/mmc", "property": "effective masses", "method": {"name": "r²SCAN without spin–orbit coupling or phonons, as the bare bands' conductivity masses, averaged over each edge's carriers at 300 K", "program": "The DFT code and BoltzTraP2 26.3.1"}, "notes": ["A carrier's mass is the harmonic mean over directions.", "The distance to the next band is the least at one k-point, among the states within 0.1 eV of the edge.", "A density-of-states mass is that of one band with both spins which would hold as many carriers.", "Spin–orbit coupling on its heavy atoms can change the masses markedly.", "The moments are held in their order, which a real crystal may have lost at 300 K. Another order, even of nearly the same energy, can halve or double a heavy mass.", "Values are capped at 50 mₑ. A heavier mass is only rough, and the interpolation's noise can make it far too light.", "The remaining notes are on the crystal's structure and ground state.", "r²SCAN puts Eu's filled 4f levels too high, which narrows the gap of a compound of divalent Eu or closes it, and its volume can be 5% too small. It also binds trivalent Eu too weakly, by about 0.6 eV for each Eu atom beyond its usual error, in our test against measurement.", "Beside the open 4f shell of trivalent Ce, Eu or Yb, the gap in r²SCAN usually opens at the 4f levels, and was 4 to 8 times too narrow in our tests on five oxides.", "r²SCAN can choose the wrong magnetic order, or give one to a crystal that really has none."], "caution": "Some of these results are doubtful; see the notes after them.", "values": {"electron_mass_mₑ": 8.9, "electron_masses_by_direction_mₑ": {"in the ab plane": 6.9, "along c": 21}, "electron_density_of_states_mass_mₑ": 8.4, "effective_density_of_conduction_states_at_300_K_per_cm3": 6.1e+20, "conduction_bottom_at": "K", "distance_to_the_next_conduction_band_of_its_spin_eV": 0.0, "distance_to_the_conduction_bottom_of_the_other_spin_eV": 3.18, "hole_mass_mₑ": 2.3, "hole_masses_by_direction_mₑ": {"in the ab plane": 1.6, "along c": "over 50"}, "hole_density_of_states_mass_mₑ": 4.1, "effective_density_of_valence_states_at_300_K_per_cm3": 2e+20, "valence_top_at": "Γ", "distance_to_the_next_valence_band_of_its_spin_eV": 0.0, "distance_to_the_valence_top_of_the_other_spin_eV": 1.43}, "structure": {"cell": {"a": 3.549, "c": 12.37}, "sites": [["K", "2c", "1/3", "2/3", 0.25], ["Eu", "2a", 0, 0, 0], ["O", "4f", "1/3", "2/3", 0.5939]], "relaxed_in": "r²SCAN", "starting_structure": "a guess, made by putting other elements into another crystal's structure, and relaxing or resizing it with learned potentials"}, "ground_state": {"method": "r²SCAN", "program": "dft", "energy_above_hull_meV_per_atom": 5, "magnetic_order": "ferromagnetic", "kind_of_order_is_decided_in_this_method": false}, "notes_on_the_results": {"notes": ["Holes, whose edge lies at Γ: 1.55 mₑ in the ab plane and 190 along c, with a harmonic mean of 2.32. Their density-of-states mass, that of one band with both spins which would hold as many carriers as all their valleys do, is 4.05 mₑ. Two bands of one spin meet at the edge, to within 5 meV. The other spin's edge lies about 1.43 eV lower.", "HSE06 puts the conduction bottom at M, so the electrons' masses may differ from these.", "The gap of these bands, 0.25 eV, is well under HSE06's, 3.28, so their edges may be other states than the real ones, or have other shapes.", "The remaining notes are on the crystal's structure and ground state.", "The crystal lies 5 meV per atom above another structure of this formula, one from the Materials Project in space group R-3m.", "Its Eu has a moment of about 6 μB, which marks it as trivalent, or nearly so. The real trivalent ion has no moment in its ground state, since its orbital moment, which is left out here, cancels its spin. r²SCAN also puts its one empty majority-spin 4f level at or just above the Fermi level, which closes any real gap or makes it far too narrow.", "The magnetic order is undecided, since the lowest states are too close to rank with confidence."], "on_the_method": {"known_error": "We have no test on magnets or on bands as narrow as its electrons', whose masses depend strongly on the functional, and whose real carriers often hop as small polarons."}}, "run_times": {"this_property": ["r²SCAN single point with band energies, 2 runs (8 atoms, 484 k-points, spin-polarised): 16 s (bands at 13 k-points) and 22 s (bands at 57 k-points) on 4 vCPUs (AMD EPYC).", "r²SCAN single point with band energies, 3 runs (8 atoms, 484 k-points, spin-polarised): from 14 s (bands at 85 k-points) to 18 s (bands at 320 k-points) on 16 vCPUs (AMD EPYC), summing to 47 s.", "BoltzTraP2, band interpolation and Boltzmann transport (8 atoms, 6 bands, 115 irreducible k-points): 9 s on 4 vCPUs (Intel Xeon).", "Together these used 16 vCPU-minutes."]}}